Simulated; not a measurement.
{"formula": "SbI2F6", "space_group": "P-1", "property": "spin–orbit splittings at the band edges", "method": {"name": "r²SCAN with spin–orbit coupling", "program": "our DFT code", "known_error": "In our tests on 11 semiconductors with no atom heavier than tellurium, r²SCAN's split-off energies were typically 5% under the measured ones (in Carrier and Wei, arXiv:cond-mat/0403409), while its gaps are usually too narrow, and its spin splittings have had only one test against measurement (Sakano et al., arXiv:1205.3005)."}, "notes": ["The bands, and so the gap, were made self-consistent with spin–orbit coupling, with no atom moved.", "The crystal has an inversion, which with time reversal keeps every level twofold, so no band's spins are split.", "Coordinates of k are in the reciprocal axes of the conventional cell."], "caution": "The crystal's structure or ground state is in some doubt; see the notes after the results.", "structure": {"cell": {"a": 5.728, "b": 7.855, "c": 8.159, "alpha": 76.94, "beta": 78.95, "gamma": 80.41}, "sites": [["Sb", "2i", 0.0614, 0.2004, 0.1789], ["I", "2i", 0.3829, 0.6115, 0.2683], ["I", "2i", 0.3813, 0.2532, 0.5616], ["F", "2i", 0.0599, 0.6699, 0.0186], ["F", "2i", 0.0798, 0.6223, 0.6945], ["F", "2i", 0.189, 0.0758, 0.3797], ["F", "2i", 0.2168, 0.9129, 0.7455], ["F", "2i", 0.2207, 0.02, 0.0654], ["F", "2i", 0.3384, 0.3192, 0.1162]], "relaxed_in": "r²SCAN+rVV10", "starting_structure": "a calculated one from the Materials Project"}, "values": {"r²SCAN_gap_without_the_coupling_eV": 0.58, "r²SCAN_gap_with_the_coupling_eV": 0.64, "valence_top_at": "zone-boundary point k = (0.5, 0, 0)", "conduction_bottom_at": "near k = (0.29, −0.04, 0.54)", "valence_spin_splitting_meV": 0, "valence_spin_splitting_coefficient_α_eV_Å": 0, "conduction_spin_splitting_meV": 0, "conduction_spin_splitting_coefficient_α_eV_Å": 0}, "ground_state": {"method": "r²SCAN+rVV10", "program": "our DFT code", "energy_above_hull_meV_per_atom": 0, "magnetic_order": "none"}, "notes_on_the_results": {"notes": ["Without the coupling, neither edge is a threefold level that lies clear of the other bands, so no split-off energy is given.", "The remaining notes are on the crystal's structure and ground state.", "An estimate puts this formula's other structure higher. It rests on a stored DFT result in VASP's r²SCAN+rVV10, shifted by a fit to the scale of our DFT code's r²SCAN+rVV10. Only the shift depends on a structure that a learned potential relaxed.", "In our tests on crystals of molecules, so narrow a gap in r²SCAN+rVV10 was typically 25 to 40% narrower than HSE06's, which may itself be too narrow."]}, "run_times": {"this_property": ["Our DFT code, r²SCAN single point (18 atoms, 36 k-points): 15 s on 4 vCPUs (AMD EPYC).", "Our DFT code, r²SCAN single point (18 atoms, 140 k-points): 15 s on 16 vCPUs (AMD EPYC).", "Our DFT code, r²SCAN single point with band energies, 2 runs (18 atoms, 72 k-points): 12 s (bands at 45 k-points) and 20 s (bands at 216 k-points) on 16 vCPUs (AMD EPYC).", "Our DFT code, r²SCAN+SOC single point with band energies (18 atoms, 45 k-points, with a search for the band edges over many further k-points): 31 s on 16 vCPUs (AMD EPYC).", "Together these used 22 vCPU-minutes."]}}